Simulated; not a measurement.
{"formula": "AgCoO3", "space_group": "P-1", "property": "electric field gradients and quadrupole couplings", "method": {"name": "r²SCAN+U (U = 2.3 eV on Co)", "program": "dft", "known_error": "In our tests on 74 crystals, none a known magnet or with a U, 83 quadrupole couplings lay typically 10% from the measured ones, but small ones can be far off, and in four salts with nearly degenerate d orbitals Fe's Mössbauer splittings were mostly 1.6 to 3 times too large."}, "notes": ["The gradients are for atoms at rest. Vzz is the tensor's principal value of largest size. A coupling is the size of eQVzz/h, for the isotope's tabulated quadrupole moment Q (Stone, IAEA, INDC(NDS)-0833, 2021). A site's number counts its element's sites in the structure's order.", "The remaining notes are on the crystal's structure and ground state.", "In a compound of low-spin Fe, Co or Ni without moments, the gap in r²SCAN+U can be too wide as well as too narrow."], "caution": "Some of these results are doubtful; see the notes after them.", "values": {"sites": {"Ag": {"Vzz_1e21_V_per_m2": -8.81, "asymmetry": 0.42}, "Co": {"Vzz_1e21_V_per_m2": -2.55, "asymmetry": 0.26, "Vzz_axis": "at 79° to its shortest bond (to O)", "isotope": "59Co", "quadrupole_coupling_size_MHz": 25.9, "highest_NQR_line_MHz": 5.51}, "O1": {"Vzz_1e21_V_per_m2": -4.68, "asymmetry": 0.33, "isotope": "17O", "quadrupole_coupling_size_MHz": 2.9, "highest_NQR_line_MHz": 0.852}, "O2": {"Vzz_1e21_V_per_m2": 9.15, "asymmetry": 0.89, "isotope": "17O", "quadrupole_coupling_size_MHz": 5.66, "highest_NQR_line_MHz": 1.52}, "O3": {"Vzz_1e21_V_per_m2": -12.5, "asymmetry": 0.81, "isotope": "17O", "quadrupole_coupling_size_MHz": 7.71, "highest_NQR_line_MHz": 2.1}}}, "structure": {"cell": {"a": 4.842, "b": 4.969, "c": 5.266, "alpha": 68.94, "beta": 86.63, "gamma": 64.01}, "sites": [["Ag", "2i", 0.1666, 0.2085, 0.4595], ["Co", "2i", 0.3363, 0.8182, 0.0187], ["O", "2i", 0.0322, 0.0249, 0.2218], ["O", "2i", 0.3109, 0.2289, 0.8086], ["O", "2i", 0.4295, 0.3837, 0.2167]], "relaxed_in": "r²SCAN+U (U = 2.3 eV on Co)", "starting_structure": "a calculated one from the Materials Project"}, "ground_state": {"method": "r²SCAN+U", "program": "dft", "energy_above_hull_meV_per_atom": 186, "magnetic_order": "none"}, "notes_on_the_results": {"notes": ["By Löwdin's projections, Co's d orbitals hold 7.23 electrons, and dxy + dx²−y² − (dxz + dyz)/2 − dz² is −0.01, with z along the axis of Vzz. These counts move charge from anions to cations, so they compare only between sites with like neighbours, and to about 0.03 electron. A positive imbalance makes Vzz more positive, but uneven p orbitals, which aren't counted, often outweigh it.", "Where the asymmetry is near 1, Vzz's sign and axis say little."]}, "run_times": {"this_property": ["r²SCAN+U single point with electric field gradients (10 atoms, 384 k-points): 14 s on 16 vCPUs (Intel Xeon).", "r²SCAN+U single point (10 atoms, 384 k-points): 18 s on 16 vCPUs (Intel Xeon).", "Together these used 8.5 vCPU-minutes."]}}